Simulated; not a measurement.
{"material": "amorphous Ta₅₉Ba₂₃Si₁₈ oxide", "nominal_atomic_percent": {"Ba": 7.5, "O": 67.37, "Si": 5.87, "Ta": 19.25}, "how_its_cells_were_made": "The learned potential PET-MAD-S 1.6 cooled 6 melts of about 104 atoms (starting temperature 4000 to 4500 K) at 88 to 99 K/ps, with its pressure corrected to DFT's, to 45% of their starting temperature, and then to 300 K in a few ps. VASP, in r²SCAN+rVV10 without spin, then relaxed each glass's atoms and volume at 0 K. Springs kept the hot anions from pairing. So fast a quench leaves more disorder than a real glass has, and the composition may really crystallise or unmix.", "cell": "Number 4 of 6. One cell's values scatter about the glass's.", "atoms_in_the_cell": {"Ba": 8, "O": 70, "Si": 6, "Ta": 20}, "structure": {"method": "A learned potential's quench, last relaxed in r²SCAN+rVV10 by our DFT code.", "cubic_cell_side_angstrom": 11.607, "positions_angstrom": {"Ba": [[3.54, 10.92, 7.11], [8.19, 7.89, 1.01], [7.34, 2.36, 5.47], [8.4, 11.21, 8.38], [5.46, 9.56, 3.75], [0.85, 0.08, 2.51], [2.31, 7.19, 5.54], [3.16, 3.48, 11.44]], "O": [[5.21, 2.04, 4.11], [3.67, 3.13, 2.53], [7.19, 10.19, 1.78], [0.66, 9.23, 4.59], [0.44, 2.06, 4.29], [0.38, 9.13, 1.95], [0.33, 9.3, 11.01], [2.58, 3.43, 5.12], [0.08, 6.26, 11.32], [6.85, 8.56, 8.36], [3.56, 5.55, 3.73], [7.55, 10.09, 10.66], [2.46, 10.42, 9.58], [1.77, 7.71, 9.32], [3.06, 1.9, 7.05], [10.93, 7.96, 8.89], [1.15, 6.74, 2.93], [9.61, 8.95, 3.37], [8.96, 2.07, 7.52], [8.77, 5.67, 4.18], [7.56, 11.12, 5.21], [4.29, 1.33, 10.15], [10.41, 11.15, 4.59], [1.84, 1.29, 10.19], [10.15, 2.46, 9.91], [6.38, 6.37, 6.24], [0.41, 2.25, 7.89], [3.5, 8.11, 3.15], [9.64, 3.17, 4.64], [8.33, 3.38, 0.17], [10.34, 1.98, 2.32], [10.64, 5.0, 9.04], [0.2, 4.08, 6.01], [5.59, 2.16, 8.11], [2.28, 10.36, 0.68], [1.17, 9.5, 7.21], [11.06, 3.82, 0.65], [5.85, 0.96, 1.47], [3.09, 1.1, 0.97], [3.65, 3.88, 8.56], [6.86, 5.58, 11.4], [1.12, 0.39, 5.99], [3.54, 11.54, 3.45], [11.3, 11.17, 8.89], [4.62, 8.6, 6.4], [5.56, 10.87, 8.59], [5.84, 3.31, 10.6], [4.96, 10.69, 11.26], [5.96, 8.15, 11.39], [8.68, 0.72, 0.66], [5.87, 6.04, 9.05], [1.93, 5.02, 1.39], [11.25, 0.99, 11.49], [4.91, 3.67, 6.17], [11.06, 6.77, 4.98], [11.23, 4.41, 3.26], [7.9, 4.12, 9.32], [3.45, 5.8, 10.18], [4.46, 6.05, 0.93], [7.72, 8.3, 5.08], [4.52, 8.16, 9.37], [2.27, 7.73, 0.66], [3.76, 6.31, 7.46], [10.39, 6.74, 2.03], [9.25, 4.79, 6.8], [1.51, 5.34, 8.45], [9.91, 9.73, 6.59], [6.99, 1.02, 10.21], [6.52, 7.26, 2.97], [6.1, 4.68, 4.1]], "Si": [[1.34, 9.04, 0.64], [4.28, 2.91, 7.44], [10.82, 2.84, 3.58], [3.12, 5.43, 8.64], [7.25, 4.13, 10.84], [5.74, 1.88, 9.74]], "Ta": [[0.02, 10.45, 5.86], [7.06, 6.34, 4.44], [5.2, 6.57, 10.74], [7.06, 11.41, 0.44], [4.34, 1.31, 2.54], [0.21, 6.39, 9.47], [9.89, 2.22, 0.41], [1.29, 2.43, 6.08], [4.3, 3.88, 4.26], [10.31, 5.01, 5.25], [11.22, 7.92, 3.3], [5.85, 9.49, 9.77], [0.13, 1.25, 9.53], [3.1, 6.67, 2.11], [3.23, 11.52, 11.01], [9.41, 3.63, 8.39], [0.12, 5.36, 1.49], [8.82, 9.81, 4.98], [0.85, 9.28, 9.14], [5.5, 7.39, 7.56]]}}, "density": {"method": "The volume that VASP's r²SCAN+rVV10 gave after the learned potential's quench.", "known_error": "It was 4% from the measured density (root mean square) in 45 oxide glasses and dense films.", "g_per_cm3": 6.38}, "thermal_conductivity": {"method": "Calculated by the harmonic theory of Allen and Feldman, in r²SCAN+rVV10 without spin, by our plane-wave PAW DFT code. That relaxed the cell's atoms again at its volume, to 0.003 eV/Å, and found its force constants by perturbation theory, at 500 eV and Γ. They were interpolated to 4×4×4 wavevectors, with the long-ranged forces of the Born charges. A mode's diffusivity sums its couplings to the others by the heat flux, and we gave that sum's delta function a Gaussian's standard deviation of 1.1 meV, which is four spacings of the lower half of the modes. The modes have Bose–Einstein statistics, and the structure is frozen at every temperature. Anharmonicity, the long free paths of sound waves, any electrons' heat and a film's interfaces are left out.", "known_error": "It usually reads low, and it failed its check on films. For about 55 bulk oxide glasses at room temperature, it gave a median 0.8 of the measured value, and 0.65 to 1.1 for eight in ten. About a quarter of those were measured as diffusivities, which we multiplied by our own heat capacities. For 19 oxide and nitride films the median was 0.8 too, but that range was 0.5 to 1.6, and it predicted the changes between one laboratory's films no better than assuming none. In–Zn and In–Ga–Zn oxides read 0.45 to 0.75, and no oxide of Hf or Zr could be checked. Other temperatures are nearly unchecked, and the cold values can be much lower still, as Si₃N₄'s was at 100 K.", "at_300_k_w_per_m_k": 0.568, "along_x_y_and_z_at_300_k_w_per_m_k": [0.53, 0.602, 0.573], "by_temperature_w_per_m_k": {"100 K": 0.312, "150 K": 0.409, "200 K": 0.478, "250 K": 0.53, "300 K": 0.568, "400 K": 0.62, "500 K": 0.651, "600 K": 0.67}}, "dielectric_response": {"method": "Perturbation theory in r²SCAN+rVV10 by our DFT code, on a shifted 2×2×2 mesh, with the ions' part from the harmonic modes at Γ. One soft mode can dominate that part in a cell.", "known_error": "These weren't themselves checked against measurements. In 356 oxide cells both constants were a median 2% above those of a method in VASP, whose static constant erred by about 25% against measured oxides. That one was 1.6 to 1.8 times too high for five of nine films with much La or Zr, and only 0.4 to 0.6 of the four highest measured constants, those of Nb₂O₅, SrTa₂O₆, LaLuO₃ and a bismuth borate.", "electronic_dielectric_constant": 3.66, "static_dielectric_constant": 15.4, "mean_born_charges_e": {"Ba": 2.84, "O": -2.29, "Si": 3.6, "Ta": 5.81}}, "run_times": ["r²SCAN+rVV10 relaxation, perturbation theory with a field and Allen–Feldman sums in our DFT code (104 atoms): 571 s on 16 vCPUs (AMD EPYC)."]}